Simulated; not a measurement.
{"layers_of": "SiH3", "formula": "SiH3", "series": "Only the coverage changes.", "face": "PtSi(011)", "about": "Part of a network of reactions for the thermal atomic layer deposition of PtSi on itself. The slab was cut from the crystal at rev-vdW-DF2's lattice (a = 5.657, b = 3.626, c = 5.967 Å), and is 8.2 Å thick, with its lowest 50% of atoms held and Si outermost. In rev-vdW-DF2 it had the lowest surface energy of 37 endings of 9 low-index faces that aren't polar, each in its smallest cell, at chemical potentials midway between those of the film's equilibria with its two neighbouring solids. In rev-vdW-DF2's tests of this slab with Cl, CO and an adatom, a finer k-mesh than the energies' moved an energy of adsorption by up to 0.02 eV (1.4%), and more held layers by 0.11 eV (9.7%), where the percentages are of those energies' mean size.", "method": "Plane-wave PAW DFT in our DFT code. rev-vdW-DF2 made the structures and vibrations, from starts that learned potentials proposed, and r²SCAN+rVV10, optB88-vdW and RPBE are single points on those structures. optB88-vdW is close kin to rev-vdW-DF2, so their agreement shows little. RPBE has no dispersion, so it binds large fragments too weakly, to the slab and to each other. A star marks what is adsorbed. Energies are electronic, with no zero-point energy unless they say so. PET-MAD ran with D3 dispersion. The slab is Pt48Si48, with its lowest 48 atoms held, in a cell of 1.58 nm² by 25 Å, with a dipole correction. Its k-mesh is 2×2 shifted for structures and 2×2 shifted for energies, which are extrapolated from a Gaussian smearing of 0.2 eV. Each energy had a search for lower electronic states. rev-vdW-DF2's also tested for a magnet, and the other methods have spin only where it found one. Each layer is the lowest that was found with every copy whole and touching the slab, and with no atom of the slab over about 1.8 Å from its site. It has to repeat with the cell, so an order that doesn't fit is missed. Copies may not come within bonding distance, of about 1.25 single bonds, except by metal, Si or B atoms, or as bare P. Nothing here tests a layer against breaking up, or against a compound of the film.", "known_errors": ["Against 9 binding energies of H, O and small molecules on Ru, Rh and Ir, derived from measurements, the mean absolute error was 0.33 eV (29% of the mean size) in rev-vdW-DF2, 0.49 (43%) in r²SCAN+rVV10, 0.33 (29%) in optB88-vdW and 0.29 (25%) in RPBE. In rev-vdW-DF2, all of them were too strong. RPBE's error is mostly that of NH₃ and two alkanes, which it binds too weakly or not at all. In rev-vdW-DF2, 7 differences between them of over 0.2 eV (0.61 on average) were 25% off, and 100% had the right sign. So rev-vdW-DF2 missed our pass mark (0.2 eV and 25%, with differences under 50% off and 85% right in sign). Trends between faces are barely tested. No measured case had a halogen, a precursor or a large ligand, or was on Mo or a compound.", "Against the 7 densest layers seen in vacuum on Ru and Rh, the mean absolute error was 0.10 of a layer (17% of the mean size) in rev-vdW-DF2, 0.14 (23%) in r²SCAN+rVV10, 0.10 (17%) in optB88-vdW and 0.08 (14%) in RPBE. Ours end where one more molecule binds by under 30 kT, partly at assumed temperatures, and Cl's and Br's were 56% and 31% too dense in rev-vdW-DF2, though slow sticking may limit the measured ones. Against 2 measured falls of binding with coverage on Ru, the mean absolute error was 0.18 eV (41% of the mean size) in rev-vdW-DF2, 0.15 (34%) in r²SCAN+rVV10, 0.18 (40%) in optB88-vdW and 0.07 (16%) in RPBE. So rev-vdW-DF2 met our pass mark (20% in the layers, and 0.2 eV and 50% in the falls). No measured case was of a large ligand, or on Mo or a compound.", "For 42 random fragments and faces, a search twice as long from another seed differed by 0.010 eV a copy on average over 216 counts (4% of their mean change with coverage), and 0.24 at worst, where no atom of the slab had moved by over 0.8 Å. Where one had, it was 0.037 eV a copy on average over 69 counts (11% of their mean change with coverage), and 0.23 at worst.", "In 54 random cases with no spin in the narrower cells, VASP's r²SCAN+rVV10 gave the changes in a copy's mean energy with coverage within 0.011 eV of this program's on average (2.4% of their mean size), and 0.05 eV at worst."], "search": "At each count the learned potential PET-MAD began 48 to 96 relaxations, of ordered and random arrangements and of changes to the lowest. Another learned potential also ranked the lowest, with short anneals. DFT relaxed up to 4 of each count, and a lower one may exist.", "reaction": "SiH4(g) → SiH3* + 0.5 H2(g)", "how_to_read": "A further copy's energy is the mean for those added since the row before. Structures have z from the clean slab's highest atom, and leave out H. Distances between copies leave out H. Only the last listed copy vibrates, with everything else still, and it needn't be a typical one.", "clean_face_in_rev-vdW-DF2": {"sides_Å": [[13.3, 0.0], [-5.96, 11.88]], "repeats_of_its_smallest_cell": 4, "work_function_eV": 5.07, "highest_atoms_Å": "Si 3.23 7.17 -1.88; Si -1.58 10.14 -1.88; Si 8.04 4.20 -1.88; Si -0.44 1.22 -1.88; Si 4.39 10.55 -1.88; Si 5.53 1.64 -1.88; Si 9.20 7.59 -1.88; Si 0.72 4.61 -1.88; Pt 5.21 8.37 -1.12; Pt 0.40 11.34 -1.12; Pt 10.02 5.40 -1.12; Pt 1.54 2.43 -1.12; Pt 10.53 0.98 -1.12; Pt 5.72 3.95 -1.12; Pt -3.91 9.89 -1.12; Pt 0.90 6.92 -1.12; Pt 7.83 1.90 -0.97; Pt 3.02 4.87 -0.96; Pt 6.69 10.82 -0.96; Pt -1.80 7.84 -0.97; Pt 2.43 9.34 -0.97; Pt 3.58 0.42 -0.97; Pt 7.24 6.37 -0.97; Pt -1.24 3.40 -0.97; Si 0.15 9.08 0.00; Si 1.30 0.17 0.00; Si 4.96 6.11 0.00; Si 9.77 3.14 0.00; Si 2.66 11.63 0.00; Si 3.81 2.72 0.00; Si 7.48 8.66 0.00; Si -1.00 5.69 -0.01"}, "layers": [{"copies": 1, "per_nm²": 0.6, "each_further_copy_eV": {"rev-vdW-DF2": -0.9, "r²SCAN+rVV10": -1.05, "optB88-vdW": -0.91, "RPBE": -0.59, "range": "0.46 eV, 53% of their mean size (0.15 eV without RPBE)", "signs": "agree"}, "in_rev-vdW-DF2": {"copies_by_their_bonds": {"Si to 1 Si": 1}, "bonds_to_the_slab_Å": {"Si–Si": "2.35"}, "mean_bader_charge_e": 0.17, "work_function_eV": 4.97, "largest_move_of_a_slab_atom_Å": 0.06, "the_last_copy's_wavenumbers_cm-1": "63 70 118 288 480 485 825 901 907 2135 2153 2162", "structure_Å": "Si 8.03 8.31 2.21"}}, {"copies": 4, "per_nm²": 2.5, "each_further_copy_eV": {"rev-vdW-DF2": -0.94, "r²SCAN+rVV10": -1.08, "optB88-vdW": -0.95, "RPBE": -0.59, "range": "0.49 eV, 55% of their mean size (0.14 eV without RPBE)", "signs": "agree"}, "mean_of_all_copies_eV": {"rev-vdW-DF2": -0.93, "r²SCAN+rVV10": -1.07, "optB88-vdW": -0.94, "RPBE": -0.59}, "in_rev-vdW-DF2": {"copies_by_their_bonds": {"Si to 1 Si": 4}, "bonds_to_the_slab_Å": {"Si–Si": "2.35"}, "to_the_nearest_other_copy_Å": "4.91", "mean_bader_charge_e": 0.14, "work_function_eV": 4.81, "largest_move_of_a_slab_atom_Å": 0.05, "the_last_copy's_wavenumbers_cm-1": "65 70 127 288 483 484 822 897 904 2130 2146 2151", "structure_Å": "Si 3.26 11.26 2.19; Si 0.70 0.53 2.19; Si -0.41 5.33 2.19; Si 4.36 6.48 2.19"}}, {"copies": 6, "per_nm²": 3.8, "each_further_copy_eV": {"rev-vdW-DF2": -0.86, "r²SCAN+rVV10": -1.0, "optB88-vdW": -0.88, "RPBE": -0.42, "range": "0.58 eV, 73% of their mean size (0.14 eV without RPBE)", "signs": "agree"}, "mean_of_all_copies_eV": {"rev-vdW-DF2": -0.9, "r²SCAN+rVV10": -1.05, "optB88-vdW": -0.92, "RPBE": -0.53}, "in_rev-vdW-DF2": {"copies_by_their_bonds": {"Si to 1 Si": 6}, "bonds_to_the_slab_Å": {"Si–Si": "2.35 to 2.36"}, "to_the_nearest_other_copy_Å": "4.06 to 4.72", "mean_bader_charge_e": 0.12, "work_function_eV": 4.75, "largest_move_of_a_slab_atom_Å": 0.05, "the_last_copy's_wavenumbers_cm-1": "59 88 164 281 472 485 823 899 907 2134 2148 2155", "structure_Å": "Si 8.04 8.30 2.20; Si 4.37 2.36 2.20; Si 8.96 3.43 2.15; Si 3.42 11.27 2.19; Si -0.66 9.37 2.15; Si -0.25 5.33 2.19"}}, {"copies": 8, "per_nm²": 5.1, "each_further_copy_eV": {"rev-vdW-DF2": -0.86, "r²SCAN+rVV10": -0.99, "optB88-vdW": -0.88, "RPBE": -0.31, "range": "0.68 eV, 89% of their mean size (0.13 eV without RPBE)", "signs": "agree"}, "mean_of_all_copies_eV": {"rev-vdW-DF2": -0.89, "r²SCAN+rVV10": -1.03, "optB88-vdW": -0.91, "RPBE": -0.47}, "in_rev-vdW-DF2": {"copies_by_their_bonds": {"Si to 1 Si": 8}, "bonds_to_the_slab_Å": {"Si–Si": "2.36"}, "to_the_nearest_other_copy_Å": "4.03", "mean_bader_charge_e": 0.11, "work_function_eV": 4.71, "largest_move_of_a_slab_atom_Å": 0.05, "the_last_copy's_wavenumbers_cm-1": "67 100 192 280 470 484 820 896 906 2135 2150 2155", "structure_Å": "Si 8.25 8.32 2.16; Si 4.57 2.39 2.17; Si 8.94 3.42 2.15; Si 3.43 11.30 2.16; Si -0.67 9.36 2.16; Si -0.24 5.35 2.17; Si 4.13 6.39 2.15; Si 0.47 0.44 2.16"}}, {"copies": 9, "per_nm²": 5.7, "each_further_copy_eV": {"rev-vdW-DF2": -0.09, "r²SCAN+rVV10": -0.16, "optB88-vdW": -0.05, "RPBE": 0.86, "range": "1.02 eV, 352% of their mean size (0.11 eV without RPBE)", "signs": "differ, but only by RPBE's"}, "mean_of_all_copies_eV": {"rev-vdW-DF2": -0.8, "r²SCAN+rVV10": -0.94, "optB88-vdW": -0.81, "RPBE": -0.33}, "in_rev-vdW-DF2": {"copies_by_their_bonds": {"Si to 1 Si": 8, "Si to 1 Pt": 1}, "bonds_to_the_slab_Å": {"Si–Pt": "2.41", "Si–Si": "2.35 to 2.37"}, "to_the_nearest_other_copy_Å": "3.46 to 4.31", "mean_bader_charge_e": 0.14, "work_function_eV": 4.74, "largest_move_of_a_slab_atom_Å": 0.23, "the_last_copy_is_bonded": "Si to 1 Pt", "the_last_copy's_wavenumbers_cm-1": "120 151 296 339 517 572 842 921 925 2094 2141 2155", "structure_Å": "Si 3.15 11.24 2.22; Si 1.09 -0.23 2.32; Si 8.06 7.81 2.10; Si 4.25 6.77 2.11; Si 8.98 3.59 2.16; Si -0.73 9.73 2.05; Si 4.61 2.26 2.12; Si -0.29 6.05 2.29; Si 12.57 2.71 1.51"}}, {"copies": 10, "per_nm²": 6.3, "each_further_copy_eV": {"rev-vdW-DF2": 0.04, "r²SCAN+rVV10": -0.02, "optB88-vdW": 0.08, "RPBE": 0.96, "range": "0.98 eV, 356% of their mean size (0.10 eV without RPBE)", "signs": "too near zero to tell"}, "mean_of_all_copies_eV": {"rev-vdW-DF2": -0.72, "r²SCAN+rVV10": -0.84, "optB88-vdW": -0.72, "RPBE": -0.2}, "in_rev-vdW-DF2": {"copies_by_their_bonds": {"Si to 1 Si": 8, "Si to 1 Pt": 2}, "bonds_to_the_slab_Å": {"Si–Pt": "2.39 to 2.40", "Si–Si": "2.36 to 2.38"}, "to_the_nearest_other_copy_Å": "3.43 to 4.01", "mean_bader_charge_e": 0.17, "work_function_eV": 4.73, "largest_move_of_a_slab_atom_Å": 0.25, "the_last_copy_is_bonded": "Si to 1 Si", "the_last_copy's_wavenumbers_cm-1": "101 108 217 279 464 473 814 902 908 2143 2162 2168", "structure_Å": "Si 4.84 5.90 2.37; Si 1.35 0.33 2.37; Si -0.96 9.15 2.06; Si 9.27 4.09 2.06; Si 11.31 0.69 1.38; Si 2.99 8.74 1.51; Si -0.23 5.04 2.07; Si 8.09 0.10 2.41; Si 4.61 2.18 2.11; Si 7.86 8.41 2.28"}}, {"copies": 12, "per_nm²": 7.6, "each_further_copy_eV": {"rev-vdW-DF2": 0.51, "r²SCAN+rVV10": 0.48, "optB88-vdW": 0.63, "RPBE": 1.48, "range": "1.00 eV, 129% of their mean size (0.15 eV without RPBE)", "signs": "agree"}, "mean_of_all_copies_eV": {"rev-vdW-DF2": -0.51, "r²SCAN+rVV10": -0.62, "optB88-vdW": -0.5, "RPBE": 0.08}, "in_rev-vdW-DF2": {"copies_by_their_bonds": {"Si to 1 Si": 8, "Si to 1 Pt": 3, "H to 1 Pt; Si to 2 Pt": 1}, "bonds_to_the_slab_Å": {"H–Pt": "1.71", "Si–Pt": "2.33 to 2.56", "Si–Si": "2.33 to 2.41"}, "to_the_nearest_other_copy_Å": "3.18 to 3.70", "mean_bader_charge_e": 0.19, "work_function_eV": 4.7, "largest_move_of_a_slab_atom_Å": 0.27, "the_last_copy_is_bonded": "Si to 1 Si", "the_last_copy's_wavenumbers_cm-1": "165 179 264 423 492 582 836 889 970 2046 2152 2173", "structure_Å": "Si 5.04 6.36 2.45; Si 3.95 2.76 2.39; Si -0.65 2.74 1.51; Si -0.94 9.84 1.92; Si 5.71 10.62 1.47; Si 7.18 2.06 1.46; Si 2.45 10.90 2.26; Si 8.43 8.17 2.03; Si 9.37 4.26 2.16; Si -4.41 12.06 2.50; Si 1.89 6.22 1.00; Si -0.94 6.36 2.46"}}, {"copies": 14, "per_nm²": 8.9, "each_further_copy_eV": {"rev-vdW-DF2": 1.2, "r²SCAN+rVV10": 1.28, "optB88-vdW": 1.34, "RPBE": 2.09, "range": "0.89 eV, 60% of their mean size (0.14 eV without RPBE)", "signs": "agree"}, "mean_of_all_copies_eV": {"rev-vdW-DF2": -0.27, "r²SCAN+rVV10": -0.35, "optB88-vdW": -0.23, "RPBE": 0.37}, "in_rev-vdW-DF2": {"copies_by_their_bonds": {"Si to 1 Si": 8, "Si to 1 Pt": 4, "Si to 2 Pt": 1, "H to 1 Pt; Si to 2 Pt": 1}, "bonds_to_the_slab_Å": {"H–Pt": "1.68", "Si–Pt": "2.32 to 2.87", "Si–Si": "2.34 to 2.49"}, "to_the_nearest_other_copy_Å": "3.17 to 3.48", "mean_bader_charge_e": 0.21, "work_function_eV": 4.74, "largest_move_of_a_slab_atom_Å": 0.35, "the_last_copy_is_bonded": "H to 1 Pt; Si to 2 Pt", "the_last_copy's_wavenumbers_cm-1": "156 239 334 442 490 683 742 864 976 1758 2181 2211", "structure_Å": "Si 7.58 8.58 2.51; Si 2.84 10.72 2.04; Si 4.09 3.08 2.34; Si 9.82 3.11 2.67; Si 8.05 5.54 1.32; Si -0.19 9.45 2.50; Si 2.11 0.35 2.42; Si -0.29 2.80 1.31; Si -1.02 6.05 2.49; Si 4.58 6.54 2.68; Si -3.00 9.39 1.05; Si 6.94 1.64 1.46; Si 5.89 11.40 1.49; Si 1.88 6.25 0.98"}}, {"copies": 16, "per_nm²": 10.1, "each_further_copy_eV": {"rev-vdW-DF2": 1.51, "r²SCAN+rVV10": 1.64, "optB88-vdW": 1.71, "RPBE": 2.55, "range": "1.04 eV, 56% of their mean size (0.20 eV without RPBE)", "signs": "agree"}, "mean_of_all_copies_eV": {"rev-vdW-DF2": -0.05, "r²SCAN+rVV10": -0.1, "optB88-vdW": 0.01, "RPBE": 0.64}, "in_rev-vdW-DF2": {"copies_by_their_bonds": {"Si to 1 Si": 8, "Si to 1 Pt": 4, "H to 1 Pt; Si to 2 Pt": 4}, "bonds_to_the_slab_Å": {"H–Pt": "1.84", "Si–Pt": "2.33 to 2.69", "Si–Si": "2.42 to 2.45"}, "to_the_nearest_other_copy_Å": "3.20 to 3.25", "mean_bader_charge_e": 0.2, "work_function_eV": 4.56, "largest_move_of_a_slab_atom_Å": 0.41, "the_last_copy_is_bonded": "H to 1 Pt; Si to 2 Pt", "the_last_copy's_wavenumbers_cm-1": "190 230 333 522 574 626 821 921 1165 1522 2128 2182", "structure_Å": "Si 1.20 0.12 2.52; Si 0.06 9.03 2.52; Si 4.87 6.06 2.52; Si 9.68 3.09 2.53; Si 7.04 8.89 2.61; Si -1.44 5.91 2.61; Si 3.37 2.94 2.61; Si 2.23 11.86 2.61; Si 3.71 9.27 1.44; Si 8.52 6.30 1.44; Si 0.04 3.33 1.44; Si 4.85 0.36 1.44; Si 11.61 0.48 1.06; Si -2.83 9.39 1.06; Si 1.99 6.42 1.06; Si 6.80 3.45 1.06"}}, {"copies": 17, "per_nm²": 10.8, "mean_of_all_copies_eV": {"rev-vdW-DF2": 0.17, "r²SCAN+rVV10": 0.13, "optB88-vdW": 0.21, "RPBE": 0.83}, "in_rev-vdW-DF2": {"copies_by_their_bonds": {"Si to 1 Si": 8, "Si to 2 Pt": 2, "Si to 1 Pt": 2, "H to 1 Si; Si to 2 Pt": 2, "H to 1 Si; Si to 1 Pt": 1, "H to 1 Pt; Si to 2 Pt and 1 Si": 1, "Si to 1 Pt and 1 Si": 1}, "bonds_to_the_slab_Å": {"H–Pt": "1.72", "H–Si": "1.54 to 1.76", "Si–Pt": "2.35 to 2.77", "Si–Si": "2.42 to 2.92"}, "to_the_nearest_other_copy_Å": "2.74 to 3.51", "contacts_of_bonding_length_between_copies": {"H–Si": 3, "Si–Si": 1}, "mean_bader_charge_e": 0.17, "work_function_eV": 4.78, "largest_move_of_a_slab_atom_Å": 1.27, "the_last_copy_is_bonded": "Si to 1 Pt and 1 Si", "the_last_copy's_wavenumbers_cm-1": "188 231 304 504 604 640 873 914 968 2079 2140 2192", "structure_Å": "Si 11.59 0.05 1.09; Si 1.86 6.52 1.19; Si 4.81 5.76 2.44; Si -1.23 11.99 1.37; Si 10.35 3.78 2.97; Si -4.71 11.58 2.49; Si 7.15 8.39 2.82; Si 6.29 2.88 0.72; Si -1.09 6.18 2.57; Si 2.90 2.78 3.05; Si -3.09 8.74 1.04; Si 8.74 5.58 0.95; Si -0.19 2.87 1.49; Si 2.57 10.70 3.32; Si -0.23 9.16 2.90; Si 4.05 9.14 1.00; Si 8.09 1.84 2.50"}}], "denser_layers": "The search stopped once further copies bound over 3.5 eV more weakly than a lone one on PET-MAD. Beyond 16 in the cell further copies bind over 3.5 eV more weakly than a lone one in rev-vdW-DF2, so those rows are forced packings. A real layer may saturate well before that, or take up more by rebuilding the face further.", "whether_the_methods_agree_on_further_copies": {"margin_eV": 0.05, "on_each_member's_sign": {"agree": 7, "disagree": 1, "too_close_to_tell": 1}, "on_each_pair's_order": {"agree": 32, "disagree": 0, "too_close_to_tell": 4}}, "doubts": ["Some of these results are doubtful; see the notes after them."], "notes_on_the_results": {"doubts": ["With 17 in the cell, atoms of the slab move by up to 1.3 Å, which the listed structures don't show. So those energies include a lifting of atoms or a rebuilding of the face, which wasn't searched for itself. They can lie several eV a cell above the lowest, so no further copy's energy is listed between such a row and the next."]}, "run_times": ["a search for a fragment's layers with the learned potential PET-MAD (176 atoms): 5,776 s on 16 vCPUs (AMD EPYC).", "anneals by molecular dynamics, and relaxations with a learned potential, and not DFT, 10 runs (100 to 164 atoms): 112 to 144 s each on one shared H100.", "relaxations with a learned potential, and not DFT, 10 runs (100 to 164 atoms): 1 to 3 s each on one shared H100.", "rev-vdW-DF2 relaxation of a slab in our DFT code, 41 runs (96 to 164 atoms): 43 to 586 s each on 16 vCPUs (AMD EPYC).", "rev-vdW-DF2 single point on a slab in our DFT code, with a search for lower electronic states, 12 runs (96 to 164 atoms): 25 to 528 s each on 16 vCPUs (AMD EPYC, Intel Xeon).", "r²SCAN+rVV10 single point on a slab in our DFT code, with a search for lower electronic states, 11 runs (96 to 164 atoms): 137 to 448 s each on 16 vCPUs (AMD EPYC, Intel Xeon).", "optB88-vdW single point on a slab in our DFT code, with a search for lower electronic states, 11 runs (96 to 164 atoms): 42 to 87 s each on 16 vCPUs (AMD EPYC, Intel Xeon).", "RPBE single point on a slab in our DFT code, with a search for lower electronic states, 11 runs (96 to 164 atoms): 25 to 59 s each on 16 vCPUs (AMD EPYC).", "rev-vdW-DF2 force constants of an adsorbate by finite differences in our DFT code, 10 runs (100 to 164 atoms): 567 to 766 s each on 16 vCPUs (AMD EPYC, Intel Xeon)."]}